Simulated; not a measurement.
{"formula": "NaVSi2O6", "space_group": "C2/c", "property": "relaxed structure and ground state", "method": {"name": "r²SCAN", "program": "VASP 6.6.1", "in_general": "The crystal is relaxed with density functional theory in VASP, a plane-wave PAW code, using r²SCAN, a meta-GGA functional, with spin. DFT starts from a learned potential's guess (PET-MAD or PET-OMat) where that lies near the starting structure, and from the starting structure too where the guess goes far. A few collinear magnetic orders are tried wherever a moment survives, and the relaxation keeps the starting symmetry unless such an order lowers it. All this is at 0 K, for perfectly ordered crystals, without zero-point energy, spin–orbit coupling, a Hubbard U or long-range dispersion forces. VASP gives the energies, forces and stresses, and our own optimiser moves the atoms and the cell, with the stress corrected for the finite cutoff."}, "values": {"volume_Å3_per_atom": 10.65, "density_g_per_cm3": 3.52, "formation_energy_eV_per_atom": -2.839, "cohesive_energy_eV_per_atom": 6.03, "band_gap_eV": 1.1, "least_direct_gap_eV": 1.1, "magnetic_order": "antiferromagnetic", "net_spin_moment_μB_per_formula_unit": 0.0, "largest_atomic_spin_moment_μB": 1.5}, "structure": {"cell": {"a": 9.657, "b": 8.7, "c": 5.293, "beta": 106.61}, "sites": [["Na", "4e", 0, 0.1984, 0.25], ["V", "4e", 0, 0.5928, 0.25], ["Si", "8f", 0.208, 0.0913, 0.7584], ["O", "8f", 0.1164, 0.4183, 0.1479], ["O", "8f", 0.1369, 0.2579, 0.6904], ["O", "8f", 0.1473, 0.01, 0.9855]], "relaxed_in": "r²SCAN", "starting_structure": "a measured one from the Crystallography Open Database", "before_relaxation": {"space_group": "C2/c", "cell": {"a": 9.634, "b": 8.741, "c": 5.296, "beta": 106.9}, "sites": [["Na", "4e", 0, 0.1986, 0.25], ["V", "4e", 0, 0.5949, 0.25], ["Si", "8f", 0.2082, 0.0906, 0.7608], ["O", "8f", 0.1153, 0.4205, 0.144], ["O", "8f", 0.139, 0.2569, 0.6946], ["O", "8f", 0.1476, 0.0092, 0.9868]]}}, "measured": ["Measured at 296 K: a = 9.634 Å, b = 8.741 Å, c = 5.296 Å and β = 106.90° (Ohashi et al., Acta Crystallographica C, 1994; COD 2010143). The relaxed volume is 0.1% smaller. In the measured cell, the relaxed fractional coordinates put every atom within 0.03 Å of its measured place."], "notes_on_the_results": {"notes": ["Relaxed NaVSi₂O₆: space group C2/c, 20 atoms in the primitive cell, 10.65 Å³ per atom, 3.52 g/cm³", "Neighbours: Na has 8 O (6 at 2.36 to 2.42 and 2 at 2.79 Å). V has 6 O (2 at 1.94, 2 at 2.05 and 2 at 2.09 Å) [VO₆ octahedron, angles 83 to 96°]. Si has 4 O at 1.60 to 1.65 Å [SiO₄ tetrahedron, angles 105 to 117°]. O1 has 1 Si at 1.63 Å, 2 V at 2.05 and 2.09 Å and 1 Na at 2.36 Å. O2 has 1 Si at 1.60 Å, 1 V at 1.94 Å (Si–O–V 147°) and 1 Na at 2.39 Å. O3 has 2 Si at 1.64 and 1.65 Å (139° apart) and 2 Na at 2.42 and 2.79 Å. The shortest Na–Si distance is 3.01 Å, Si–Si 3.09 Å, V–V 3.10 Å, Na–V 3.21 Å and V–Si 3.24 Å.", "Formation energy: −2.839 eV per atom, from bcc Na (space group Im-3m), bcc V (space group Im-3m), Si (space group Fd-3m) and O₂ molecules.", "Magnetism: antiferromagnetic, with no net moment. Spins are opposed in all of the V–V pairs at 3.10 Å. The spins form alternating (001) layers, 2.5 Å apart. The moments within atomic spheres, whose radii are about 0.4 of each atom's shortest bond and so grow with it, are V ±1.50 μB.", "This is the lowest state found from 11 collinear starts. On the structure relaxed from parallel spins, rougher runs with fewer k-points give the states these energies in meV per V, by the share of V–V pairs that are opposed: all at 3.13 Å, none at 5.49 Å and all at 6.50 Å, −10.2; all at 3.13 Å, half at 5.49 Å and half at 6.50 Å, −9.4; this order (all at 3.13 Å, all at 5.49 Å and none at 6.50 Å), −6.9; half at 3.13 Å, none at 5.49 Å and half at 6.50 Å, −3.3; parallel, 0. With each relaxed and with the full k-points, this state lies 10.9 meV per V below parallel spins. The order that is lowest in the list ends 0.5 meV per V above this one. The list leaves out further states, from −3.2 up.", "Band gap (r²SCAN): 1.10 eV, direct, at the zone-boundary point k = (1, 0, 0). The valence bands are as high at a point near k = (0, 0.63, 0), to within 0.01 eV. Here k is in the reciprocal axes of the conventional cell."]}, "run_times": {"this_calculation": ["VASP, r²SCAN single point, 8 runs (20 atoms, light settings): from 3.3 min (45 k-points) to 51 min (64 k-points, spin-polarised) on 4 vCPUs (AMD EPYC), summing to 2.4 h.", "VASP, r²SCAN single point, 11 runs (spin-polarised): from 7.2 min (20 atoms, 96 k-points) to 54 min (40 atoms, 24 k-points, light settings) on 16 vCPUs, summing to 4.0 h.", "The learned potential PET-OMat, finite-difference Hessian to precondition DFT's relaxation, 3 runs: from 12 s (20 atoms) to 13 s (40 atoms) on 4 vCPUs (AMD EPYC), summing to 37 s.", "VASP, r²SCAN relaxation, 3 runs (spin-polarised): from 7.7 min (20 atoms, 30 k-points, 3 steps) to 27 min (40 atoms, 16 k-points, 3 steps) on 16 vCPUs (AMD EPYC), summing to 56 min.", "VASP, r²SCAN single point with band energies (20 atoms, 96 k-points, bands at 147 k-points, spin-polarised): 15 min on 16 vCPUs (Intel Xeon).", "Together these used 93 vCPU-hours."]}}